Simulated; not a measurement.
{"material": "amorphous Hf₀.₉Si₀.₁O₁.₇₁N₀.₁₉ on GaN", "family": "amorphous insulators on GaN and silicon carbide", "design": {"channel": "GaN", "host": "Hf", "guest": "Si", "share": 0.1, "nitrogen": 0.1}, "what": "one periodic stack of amorphous Hf₀.₉Si₀.₁O₁.₇₁N₀.₁₉ and GaN(0001), with two interfaces", "formula": "Ga120Hf33H18N128O71Si4", "method": "Quenched from the melt with the learned potential PET-MAD, and partly relaxed in r²SCAN with the channel's inner planes held. The barriers use this stack's line-up, HSE06 edges for the channel, and dielectric-dependent PBE0 edges for the vibrating glass. The channel is two mirrored halves, whose backs are capped with hydrogen and face each other across a gap.", "check_against_measurements": {"summary": "Barriers for holes were compared with 18 photoemission values from three groups, mostly of simple oxides on GaN. A change of insulator within one group's values was 0.63 eV off, against 1.03 eV for predicting no change, but among the metal oxides alone it was hardly better than predicting no change. Barriers for electrons failed the same check (1.6 eV off, no better than no change), and oxynitrides, the interface's own dipole and the other properties are unchecked.", "properties": {"barrier for holes": {"bar": "missed, with an error in a change of 0.63 eV, where 0.5 was allowed and predicting no change gives 1.03", "least_change_taken_as_resolved": "0.65 eV"}}, "failed": {"barrier for electrons": "an error in a change of 1.63 eV, against a bar of 0.50 and 1.60 for predicting no change"}}, "known_limit": "Against 12 measured cases on GaN and SiC, ten of this method's conduction edges were within about 0.8 eV, as often high as low. MgO's was about 3 eV too low, and that of an oxide of Al and Ti 1.5 eV too high. So a change in the barrier for electrons between insulators was no better than predicting none.", "caveats": ["By our own rule, a cell is partly crystallised if its cations' strongest Bragg peak is over half a perfect crystal's. Glassy ones have 0.15 to 0.4 of it, and some lie between.", "The hybrid's gaps of these glasses can miss those of real films by about 2 eV either way. Silica's is 9.9 eV against a measured 8.9 (Afanas'ev and Stesmans, 2000), and MgO's barriers on GaN are 2.3 eV for holes and 0.1 for electrons, against a measured 1.2 and 2.8 (Supardan and colleagues, 2019)."], "against_photoemission": "This very pair wasn't compared. In the check's HfO₂ on GaN, the barrier for holes is 0.31 eV above the median of 2 series of measurements (whose values span 1.3 eV). Nitrogen moves the valence edge, and this design may miss by another amount.", "quench_ps": 13.8, "partly_crystallised": false, "strongest_bragg_peak_of_the_cations": 0.215, "barriers_ev": {"electrons": 1.584, "holes": 0.726}, "r2scan_gap_at_one_k_point_ev": 1.994, "largest_force_left_ev_angstrom": 0.133, "structure_from_learned_potential": {"lattice_angstrom": [[9.567, 5.524, 0.0], [-9.567, 5.524, 0.0], [0.0, 0.0, 44.417]], "sites_fractional": [["Ga", 0.0025, 0.4999, 0.6324], ["Ga", 0.1671, 0.8356, 0.6315], ["Ga", 0.005, 0.0042, 0.6313], ["Ga", 0.1712, 0.3346, 0.6321], ["Ga", 0.3376, 0.6725, 0.6309], ["Ga", 0.3363, 0.1664, 0.6314], ["Ga", 0.5012, 0.4966, 0.6308], ["Ga", 0.6699, 0.8334, 0.6282], ["Ga", 0.4954, 0.9996, 0.6354], ["Ga", 0.6687, 0.3341, 0.6311], ["Ga", 0.8383, 0.6685, 0.6331], ["Ga", 0.8345, 0.1686, 0.6326], ["N", 0.1665, 0.6682, 0.6178], ["N", 0.3341, 0.9992, 0.6176], ["N", 0.1721, 0.1687, 0.617], ["N", 0.337, 0.5047, 0.617], ["N", 0.5032, 0.8395, 0.6179], ["N", 0.5008, 0.3286, 0.6162], ["N", 0.6704, 0.6658, 0.6164], ["N", 0.8375, 0.0045, 0.617], ["N", 0.664, 0.1624, 0.6188], ["N", 0.8367, 0.5006, 0.6178], ["N", 0.0023, 0.8364, 0.6173], ["N", 0.0013, 0.3336, 0.6179], ["Ga", 0.1661, 0.6666, 0.5734], ["Ga", 0.3339, 0.0001, 0.5735], ["Ga", 0.1677, 0.1671, 0.5732], ["Ga", 0.334, 0.5006, 0.5733], ["Ga", 0.5, 0.8348, 0.5734], ["Ga", 0.4999, 0.3324, 0.5728], ["Ga", 0.6674, 0.6658, 0.5729], ["Ga", 0.8346, 0.0015, 0.5731], ["Ga", 0.6658, 0.1652, 0.5741], ["Ga", 0.8339, 0.5003, 0.5736], ["Ga", 0.0, 0.8336, 0.5734], ["Ga", 0.0001, 0.3334, 0.5736], ["N", 0.0, 0.5, 0.5588], ["N", 0.1667, 0.8333, 0.5588], ["N", 0.0, 0.0, 0.5588], ["N", 0.1667, 0.3333, 0.5588], ["N", 0.3333, 0.6667, 0.5588], ["N", 0.3333, 0.1667, 0.5588], ["N", 0.5, 0.5, 0.5588], ["N", 0.6667, 0.8333, 0.5588], ["N", 0.5, 0.0, 0.5588], ["N", 0.6667, 0.3333, 0.5588], ["N", 0.8333, 0.6667, 0.5588], ["N", 0.8333, 0.1667, 0.5588], ["Ga", 0.0, 0.5, 0.5147], ["Ga", 0.1667, 0.8333, 0.5147], ["Ga", 0.0, 0.0, 0.5147], ["Ga", 0.1667, 0.3333, 0.5147], ["Ga", 0.3333, 0.6667, 0.5147], ["Ga", 0.3333, 0.1667, 0.5147], ["Ga", 0.5, 0.5, 0.5147], ["Ga", 0.6667, 0.8333, 0.5147], ["Ga", 0.5, 0.0, 0.5147], ["Ga", 0.6667, 0.3333, 0.5147], ["Ga", 0.8333, 0.6667, 0.5147], ["Ga", 0.8333, 0.1667, 0.5147], ["N", 0.1667, 0.6667, 0.5003], ["N", 0.3333, 1.0, 0.5003], ["N", 0.1667, 0.1667, 0.5003], ["N", 0.3333, 0.5, 0.5003], ["N", 0.5, 0.8333, 0.5003], ["N", 0.5, 0.3333, 0.5003], ["N", 0.6667, 0.6667, 0.5003], ["N", 0.8333, 1.0, 0.5003], ["N", 0.6667, 0.1667, 0.5003], ["N", 0.8333, 0.5, 0.5003], ["N", 0.0, 0.8333, 0.5003], ["N", 1.0, 0.3333, 0.5003], ["Ga", 0.1667, 0.6667, 0.4563], ["Ga", 0.3333, 1.0, 0.4563], ["Ga", 0.1667, 0.1667, 0.4563], ["Ga", 0.3333, 0.5, 0.4563], ["Ga", 0.5, 0.8333, 0.4563], ["Ga", 0.5, 0.3333, 0.4563], ["Ga", 0.6667, 0.6667, 0.4563], ["Ga", 0.8333, 1.0, 0.4563], ["Ga", 0.6667, 0.1667, 0.4563], ["Ga", 0.8333, 0.5, 0.4563], ["Ga", 0.0, 0.8333, 0.4563], ["Ga", 1.0, 0.3333, 0.4563], ["N", 0.0, 0.5, 0.4419], ["N", 0.1667, 0.8333, 0.4419], ["N", 0.0, 0.0, 0.4419], ["N", 0.1667, 0.3333, 0.4419], ["N", 0.3333, 0.6667, 0.4419], ["N", 0.3333, 0.1667, 0.4419], ["N", 0.5, 0.5, 0.4419], ["N", 0.6667, 0.8333, 0.4419], ["N", 0.5, 0.0, 0.4419], ["N", 0.6667, 0.3333, 0.4419], ["N", 0.8333, 0.6667, 0.4419], ["N", 0.8333, 0.1667, 0.4419], ["Ga", 0.0, 0.5, 0.3978], ["Ga", 0.1667, 0.8333, 0.3978], ["Ga", 0.0, 0.0, 0.3978], ["Ga", 0.1667, 0.3333, 0.3978], ["Ga", 0.3333, 0.6667, 0.3978], ["Ga", 0.3333, 0.1667, 0.3978], ["Ga", 0.5, 0.5, 0.3978], ["Ga", 0.6667, 0.8333, 0.3978], ["Ga", 0.5, 0.0, 0.3978], ["Ga", 0.6667, 0.3333, 0.3978], ["Ga", 0.8333, 0.6667, 0.3978], ["Ga", 0.8333, 0.1667, 0.3978], ["N", 0.1667, 0.6667, 0.3834], ["N", 0.3333, 1.0, 0.3834], ["N", 0.1667, 0.1667, 0.3834], ["N", 0.3333, 0.5, 0.3834], ["N", 0.5, 0.8333, 0.3834], ["N", 0.5, 0.3333, 0.3834], ["N", 0.6667, 0.6667, 0.3834], ["N", 0.8333, 1.0, 0.3834], ["N", 0.6667, 0.1667, 0.3834], ["N", 0.8333, 0.5, 0.3834], ["N", 0.0, 0.8333, 0.3834], ["N", 1.0, 0.3333, 0.3834], ["H", 0.3333, 1.0, 0.3604], ["H", 0.1667, 0.1667, 0.3604], ["H", 0.3333, 0.5, 0.3604], ["H", 0.5, 0.8333, 0.3604], ["H", 0.6667, 0.6667, 0.3604], ["H", 0.6667, 0.1667, 0.3604], ["H", 0.8333, 0.5, 0.3604], ["H", 0.0, 0.8333, 0.3604], ["H", 1.0, 0.3333, 0.3604], ["Ga", 0.9986, 0.4959, 0.0023], ["Ga", 0.1626, 0.8226, 0.0008], ["Ga", 0.0023, 0.9944, 0.9996], ["Ga", 0.1647, 0.3286, 0.0007], ["Ga", 0.3332, 0.6593, 0.0006], ["Ga", 0.3332, 0.1628, 0.9999], ["Ga", 0.4989, 0.4925, 0.9993], ["Ga", 0.6625, 0.8279, 0.9992], ["Ga", 0.4919, 0.9884, 0.9995], ["Ga", 0.6666, 0.3302, 0.0007], ["Ga", 0.8317, 0.663, 0.9994], ["Ga", 0.8235, 0.1572, 0.9995], ["N", 0.1663, 0.6596, 0.0156], ["N", 0.3286, 0.9939, 0.0136], ["N", 0.166, 0.1624, 0.0142], ["N", 0.332, 0.4916, 0.0143], ["N", 0.4985, 0.8279, 0.015], ["N", 0.4979, 0.3276, 0.0149], ["N", 0.664, 0.662, 0.0141], ["N", 0.8336, 0.9955, 0.0125], ["N", 0.6599, 0.1577, 0.014], ["N", 0.8328, 0.4978, 0.0155], ["N", 0.9988, 0.8286, 0.0148], ["N", 0.9943, 0.3238, 0.0139], ["Ga", 0.167, 0.666, 0.059], ["Ga", 0.333, 0.9995, 0.0581], ["Ga", 0.1669, 0.166, 0.0583], ["Ga", 0.3338, 0.4992, 0.0584], ["Ga", 0.5002, 0.8328, 0.0585], ["Ga", 0.4997, 0.333, 0.0585], ["Ga", 0.6664, 0.6661, 0.058], ["Ga", 0.8334, 0.9992, 0.0578], ["Ga", 0.6657, 0.1655, 0.0582], ["Ga", 0.8332, 0.5003, 0.0588], ["Ga", 0.9997, 0.8326, 0.0584], ["Ga", 0.9992, 0.3318, 0.0584], ["N", 0.0, 0.5, 0.0729], ["N", 0.1667, 0.8333, 0.0729], ["N", 0.0, 0.0, 0.0729], ["N", 0.1667, 0.3333, 0.0729], ["N", 0.3333, 0.6667, 0.0729], ["N", 0.3333, 0.1667, 0.0729], ["N", 0.5, 0.5, 0.0729], ["N", 0.6667, 0.8333, 0.0729], ["N", 0.5, 0.0, 0.0729], ["N", 0.6667, 0.3333, 0.0729], ["N", 0.8333, 0.6667, 0.0729], ["N", 0.8333, 0.1667, 0.0729], ["Ga", 0.0, 0.5, 0.1169], ["Ga", 0.1667, 0.8333, 0.1169], ["Ga", 0.0, 0.0, 0.1169], ["Ga", 0.1667, 0.3333, 0.1169], ["Ga", 0.3333, 0.6667, 0.1169], ["Ga", 0.3333, 0.1667, 0.1169], ["Ga", 0.5, 0.5, 0.1169], ["Ga", 0.6667, 0.8333, 0.1169], ["Ga", 0.5, 0.0, 0.1169], ["Ga", 0.6667, 0.3333, 0.1169], ["Ga", 0.8333, 0.6667, 0.1169], ["Ga", 0.8333, 0.1667, 0.1169], ["N", 0.1667, 0.6667, 0.1314], ["N", 0.3333, 1.0, 0.1314], ["N", 0.1667, 0.1667, 0.1314], ["N", 0.3333, 0.5, 0.1314], ["N", 0.5, 0.8333, 0.1314], ["N", 0.5, 0.3333, 0.1314], ["N", 0.6667, 0.6667, 0.1314], ["N", 0.8333, 1.0, 0.1314], ["N", 0.6667, 0.1667, 0.1314], ["N", 0.8333, 0.5, 0.1314], ["N", 0.0, 0.8333, 0.1314], ["N", 1.0, 0.3333, 0.1314], ["Ga", 0.1667, 0.6667, 0.1754], ["Ga", 0.3333, 1.0, 0.1754], ["Ga", 0.1667, 0.1667, 0.1754], ["Ga", 0.3333, 0.5, 0.1754], ["Ga", 0.5, 0.8333, 0.1754], ["Ga", 0.5, 0.3333, 0.1754], ["Ga", 0.6667, 0.6667, 0.1754], ["Ga", 0.8333, 1.0, 0.1754], ["Ga", 0.6667, 0.1667, 0.1754], ["Ga", 0.8333, 0.5, 0.1754], ["Ga", 0.0, 0.8333, 0.1754], ["Ga", 1.0, 0.3333, 0.1754], ["N", 0.0, 0.5, 0.1898], ["N", 0.1667, 0.8333, 0.1898], ["N", 0.0, 0.0, 0.1898], ["N", 0.1667, 0.3333, 0.1898], ["N", 0.3333, 0.6667, 0.1898], ["N", 0.3333, 0.1667, 0.1898], ["N", 0.5, 0.5, 0.1898], ["N", 0.6667, 0.8333, 0.1898], ["N", 0.5, 0.0, 0.1898], ["N", 0.6667, 0.3333, 0.1898], ["N", 0.8333, 0.6667, 0.1898], ["N", 0.8333, 0.1667, 0.1898], ["Ga", 0.0, 0.5, 0.2339], ["Ga", 0.1667, 0.8333, 0.2339], ["Ga", 0.0, 0.0, 0.2339], ["Ga", 0.1667, 0.3333, 0.2339], ["Ga", 0.3333, 0.6667, 0.2339], ["Ga", 0.3333, 0.1667, 0.2339], ["Ga", 0.5, 0.5, 0.2339], ["Ga", 0.6667, 0.8333, 0.2339], ["Ga", 0.5, 0.0, 0.2339], ["Ga", 0.6667, 0.3333, 0.2339], ["Ga", 0.8333, 0.6667, 0.2339], ["Ga", 0.8333, 0.1667, 0.2339], ["N", 0.1667, 0.6667, 0.2483], ["N", 0.3333, 1.0, 0.2483], ["N", 0.1667, 0.1667, 0.2483], ["N", 0.3333, 0.5, 0.2483], ["N", 0.5, 0.8333, 0.2483], ["N", 0.5, 0.3333, 0.2483], ["N", 0.6667, 0.6667, 0.2483], ["N", 0.8333, 1.0, 0.2483], ["N", 0.6667, 0.1667, 0.2483], ["N", 0.8333, 0.5, 0.2483], ["N", 0.0, 0.8333, 0.2483], ["N", 1.0, 0.3333, 0.2483], ["H", 0.3333, 1.0, 0.2713], ["H", 0.1667, 0.1667, 0.2713], ["H", 0.3333, 0.5, 0.2713], ["H", 0.5, 0.8333, 0.2713], ["H", 0.6667, 0.6667, 0.2713], ["H", 0.6667, 0.1667, 0.2713], ["H", 0.8333, 0.5, 0.2713], ["H", 0.0, 0.8333, 0.2713], ["H", 1.0, 0.3333, 0.2713], ["O", 0.3504, 0.0383, 0.8453], ["Hf", 0.0122, 0.6805, 0.7017], ["Hf", 0.1752, 0.9034, 0.8654], ["Si", 0.2921, 0.2715, 0.8033], ["Hf", 0.5358, 0.3446, 0.6997], ["O", 0.3262, 0.9164, 0.7263], ["O", 0.3153, 0.5723, 0.7767], ["O", 0.0961, 0.0086, 0.8997], ["O", 0.3448, 0.9348, 0.7913], ["O", 0.8647, 0.545, 0.8487], ["O", 0.3386, 0.146, 0.6757], ["Hf", 0.6891, 0.8856, 0.7603], ["O", 0.3361, 0.181, 0.9572], ["O", 0.886, 0.3772, 0.906], ["Hf", 0.1959, 0.9486, 0.7638], ["Hf", 0.9009, 0.9886, 0.8847], ["Hf", 0.1147, 0.4976, 0.7623], ["O", 0.1463, 0.6582, 0.7903], ["O", 0.6476, 0.9576, 0.7177], ["Si", 0.4501, 0.0304, 0.8197], ["O", 0.0679, 0.8674, 0.8015], ["O", 0.5132, 0.4889, 0.9573], ["O", 0.2036, 0.3928, 0.7354], ["O", 0.001, 0.1724, 0.9097], ["N", 0.1356, 0.275, 0.8031], ["Hf", 0.678, 0.6603, 0.6915], ["O", 0.7793, 0.8214, 0.7257], ["O", 0.6541, 0.821, 0.9575], ["O", 0.324, 0.6466, 0.9603], ["O", 0.0099, 0.0343, 0.6726], ["O", 0.9694, 0.8474, 0.856], ["Si", 0.0718, 0.2829, 0.8389], ["O", 0.3468, 0.2789, 0.8374], ["Hf", 0.4245, 0.4908, 0.7466], ["O", 0.5238, 0.6398, 0.8949], ["N", 0.186, 0.3414, 0.6736], ["O", 0.3655, 0.3014, 0.7251], ["O", 0.2047, 0.8616, 0.9062], ["O", 0.6865, 0.8332, 0.6698], ["O", 0.6784, 0.8462, 0.8053], ["Hf", 0.6441, 0.6652, 0.9353], ["O", 0.9449, 0.6469, 0.9016], ["Si", 0.2969, 0.9883, 0.6943], ["Hf", 0.5505, 0.8092, 0.8686], ["Hf", 0.3634, 0.7507, 0.7987], ["N", 0.8009, 0.6874, 0.8035], ["O", 0.0431, 0.9956, 0.9576], ["O", 0.1476, 0.789, 0.9593], ["Hf", 0.7397, 0.2717, 0.7757], ["O", 0.7357, 0.8091, 0.8558], ["N", 0.8387, 0.6726, 0.9567], ["O", 0.1989, 0.3687, 0.8632], ["Hf", 0.9706, 0.306, 0.9363], ["O", 0.5823, 0.1695, 0.8058], ["O", 0.9139, 0.9853, 0.7768], ["Hf", 0.1734, 0.1711, 0.9314], ["N", 0.8585, 0.6806, 0.6753], ["N", 0.6256, 0.5149, 0.7273], ["O", 0.5482, 0.1593, 0.9102], ["O", 0.8325, 0.4936, 0.7808], ["Hf", 0.8868, 0.8917, 0.8164], ["O", 0.4311, 0.4187, 0.7897], ["Hf", 0.8324, 0.498, 0.9372], ["Hf", 0.5157, 0.3009, 0.9313], ["N", 0.671, 0.3406, 0.9591], ["O", 0.427, 0.6326, 0.7159], ["O", 0.8274, 0.799, 0.9082], ["O", 0.0165, 0.5023, 0.6758], ["O", 0.9915, 0.3705, 0.8457], ["O", 0.3318, 0.6941, 0.6725], ["O", 0.3498, 0.3013, 0.9051], ["Hf", 0.8266, 0.3308, 0.703], ["O", 0.8284, 0.1661, 0.6756], ["O", 0.158, 0.622, 0.7257], ["O", 0.1959, 0.0243, 0.7191], ["O", 0.2626, 0.1384, 0.7814], ["O", 0.4859, 0.9093, 0.8328], ["O", 0.5931, 0.5214, 0.8489], ["Hf", 0.7947, 0.6271, 0.7551], ["O", 0.6045, 0.6617, 0.766], ["O", 0.8644, 0.5152, 0.7222], ["O", 0.4383, 0.6565, 0.8344], ["O", 0.1713, 0.8528, 0.6748], ["Hf", 0.0195, 0.8263, 0.9316], ["O", 0.6641, 0.2584, 0.7335], ["Hf", 0.1756, 0.1956, 0.7032], ["O", 0.1731, 0.5857, 0.9041], ["Hf", 0.215, 0.513, 0.6956], ["O", 0.4807, 0.8304, 0.7612], ["O", 0.9924, 0.1161, 0.7257], ["O", 0.4436, 0.9813, 0.6779], ["Hf", 0.8337, 0.9981, 0.6953], ["O", 0.9818, 0.4711, 0.9605], ["Hf", 0.5882, 0.6265, 0.8112], ["Hf", 0.4449, 0.8327, 0.7118], ["O", 0.0054, 0.768, 0.7432], ["O", 0.1313, 0.7163, 0.8483], ["Hf", 0.974, 0.6543, 0.812], ["O", 0.7162, 0.9865, 0.8921], ["O", 0.7998, 0.1515, 0.9551], ["O", 0.9679, 0.1056, 0.8457], ["O", 0.9549, 0.328, 0.7335], ["Hf", 0.3944, 0.4244, 0.8694], ["Hf", 0.9771, 0.1878, 0.7674], ["Hf", 0.285, 0.7508, 0.9309], ["O", 0.6758, 0.319, 0.6728], ["Hf", 0.7791, 0.6427, 0.8724], ["O", 0.7643, 0.0999, 0.7699], ["Hf", 0.0187, 0.5231, 0.8746], ["Hf", 0.6082, 0.0351, 0.926], ["N", 0.5279, 0.48, 0.6713], ["O", 0.4671, 0.9528, 0.9582], ["O", 0.9479, 0.3447, 0.7871], ["O", 0.6675, 0.4925, 0.9077], ["O", 0.4573, 0.8547, 0.9029], ["O", 0.1371, 0.3029, 0.958]]}, "structure_after_r2scan": {"lattice_angstrom": [[9.567, 5.524, 0.0], [-9.567, 5.524, 0.0], [0.0, 0.0, 44.417]], "sites_fractional": [["Ga", 0.0019, 0.5026, 0.6322], ["Ga", 0.1677, 0.8382, 0.6312], ["Ga", 0.0053, 0.0067, 0.6313], ["Ga", 0.1716, 0.3383, 0.6322], ["Ga", 0.3373, 0.6746, 0.6307], ["Ga", 0.3367, 0.169, 0.6314], ["Ga", 0.5015, 0.4991, 0.6314], ["Ga", 0.6695, 0.8368, 0.6283], ["Ga", 0.4957, 0.0023, 0.6348], ["Ga", 0.6678, 0.3364, 0.6314], ["Ga", 0.8384, 0.6725, 0.6336], ["Ga", 0.8347, 0.1719, 0.6326], ["N", 0.1664, 0.6705, 0.6176], ["N", 0.3343, 0.002, 0.6174], ["N", 0.1727, 0.1718, 0.6171], ["N", 0.3377, 0.5073, 0.617], ["N", 0.5027, 0.8418, 0.6176], ["N", 0.5009, 0.3314, 0.6164], ["N", 0.6703, 0.6693, 0.6166], ["N", 0.8378, 0.0072, 0.6172], ["N", 0.6645, 0.1654, 0.6187], ["N", 0.8359, 0.5034, 0.618], ["N", 0.0032, 0.8393, 0.6172], ["N", 0.0014, 0.3364, 0.6177], ["Ga", 0.166, 0.6669, 0.5734], ["Ga", 0.3339, 0.0005, 0.5734], ["Ga", 0.1678, 0.1676, 0.5733], ["Ga", 0.3341, 0.5008, 0.5734], ["Ga", 0.5, 0.8351, 0.5733], ["Ga", 0.5, 0.3328, 0.573], ["Ga", 0.6675, 0.6662, 0.5732], ["Ga", 0.8347, 0.0018, 0.5732], ["Ga", 0.6658, 0.1657, 0.5741], ["Ga", 0.8338, 0.5008, 0.5738], ["Ga", 0.9999, 0.8338, 0.5734], ["Ga", 0.0002, 0.3337, 0.5737], ["N", 0.0, 0.5, 0.5588], ["N", 0.1667, 0.8333, 0.5588], ["N", 0.0, 0.0, 0.5588], ["N", 0.1667, 0.3333, 0.5588], ["N", 0.3333, 0.6667, 0.5588], ["N", 0.3333, 0.1667, 0.5588], ["N", 0.5, 0.5, 0.5588], ["N", 0.6667, 0.8333, 0.5588], ["N", 0.5, 0.0, 0.5588], ["N", 0.6667, 0.3333, 0.5588], ["N", 0.8333, 0.6667, 0.5588], ["N", 0.8333, 0.1667, 0.5588], ["Ga", 0.0, 0.5, 0.5147], ["Ga", 0.1667, 0.8333, 0.5147], ["Ga", 0.0, 0.0, 0.5147], ["Ga", 0.1667, 0.3333, 0.5147], ["Ga", 0.3333, 0.6667, 0.5147], ["Ga", 0.3333, 0.1667, 0.5147], ["Ga", 0.5, 0.5, 0.5147], ["Ga", 0.6667, 0.8333, 0.5147], ["Ga", 0.5, 0.0, 0.5147], ["Ga", 0.6667, 0.3333, 0.5147], ["Ga", 0.8333, 0.6667, 0.5147], ["Ga", 0.8333, 0.1667, 0.5147], ["N", 0.1667, 0.6667, 0.5003], ["N", 0.3333, 1.0, 0.5003], ["N", 0.1667, 0.1667, 0.5003], ["N", 0.3333, 0.5, 0.5003], ["N", 0.5, 0.8333, 0.5003], ["N", 0.5, 0.3333, 0.5003], ["N", 0.6667, 0.6667, 0.5003], ["N", 0.8333, 1.0, 0.5003], ["N", 0.6667, 0.1667, 0.5003], ["N", 0.8333, 0.5, 0.5003], ["N", 0.0, 0.8333, 0.5003], ["N", 1.0, 0.3333, 0.5003], ["Ga", 0.1667, 0.6667, 0.4563], ["Ga", 0.3333, 1.0, 0.4563], ["Ga", 0.1667, 0.1667, 0.4563], ["Ga", 0.3333, 0.5, 0.4563], ["Ga", 0.5, 0.8333, 0.4563], ["Ga", 0.5, 0.3333, 0.4563], ["Ga", 0.6667, 0.6667, 0.4563], ["Ga", 0.8333, 1.0, 0.4563], ["Ga", 0.6667, 0.1667, 0.4563], ["Ga", 0.8333, 0.5, 0.4563], ["Ga", 0.0, 0.8333, 0.4563], ["Ga", 1.0, 0.3333, 0.4563], ["N", 0.0, 0.5, 0.4419], ["N", 0.1667, 0.8333, 0.4419], ["N", 0.0, 0.0, 0.4419], ["N", 0.1667, 0.3333, 0.4419], ["N", 0.3333, 0.6667, 0.4419], ["N", 0.3333, 0.1667, 0.4419], ["N", 0.5, 0.5, 0.4419], ["N", 0.6667, 0.8333, 0.4419], ["N", 0.5, 0.0, 0.4419], ["N", 0.6667, 0.3333, 0.4419], ["N", 0.8333, 0.6667, 0.4419], ["N", 0.8333, 0.1667, 0.4419], ["Ga", 0.0, 0.5, 0.3978], ["Ga", 0.1667, 0.8333, 0.3978], ["Ga", 0.0, 0.0, 0.3978], ["Ga", 0.1667, 0.3333, 0.3978], ["Ga", 0.3333, 0.6667, 0.3978], ["Ga", 0.3333, 0.1667, 0.3978], ["Ga", 0.5, 0.5, 0.3978], ["Ga", 0.6667, 0.8333, 0.3978], ["Ga", 0.5, 0.0, 0.3978], ["Ga", 0.6667, 0.3333, 0.3978], ["Ga", 0.8333, 0.6667, 0.3978], ["Ga", 0.8333, 0.1667, 0.3978], ["N", 0.1667, 0.6667, 0.3834], ["N", 0.3333, 1.0, 0.3834], ["N", 0.1667, 0.1667, 0.3834], ["N", 0.3333, 0.5, 0.3834], ["N", 0.5, 0.8333, 0.3834], ["N", 0.5, 0.3333, 0.3834], ["N", 0.6667, 0.6667, 0.3834], ["N", 0.8333, 1.0, 0.3834], ["N", 0.6667, 0.1667, 0.3834], ["N", 0.8333, 0.5, 0.3834], ["N", 0.0, 0.8333, 0.3834], ["N", 1.0, 0.3333, 0.3834], ["H", 0.3333, 1.0, 0.3604], ["H", 0.1667, 0.1667, 0.3604], ["H", 0.3333, 0.5, 0.3604], ["H", 0.5, 0.8333, 0.3604], ["H", 0.6667, 0.6667, 0.3604], ["H", 0.6667, 0.1667, 0.3604], ["H", 0.8333, 0.5, 0.3604], ["H", 0.0, 0.8333, 0.3604], ["H", 1.0, 0.3333, 0.3604], ["Ga", 0.9984, 0.4982, 0.0023], ["Ga", 0.1628, 0.8253, 0.0006], ["Ga", 0.0029, 0.9971, 0.9994], ["Ga", 0.1647, 0.331, 0.0006], ["Ga", 0.3328, 0.6623, 0.0004], ["Ga", 0.3333, 0.1655, 0.9998], ["Ga", 0.4994, 0.4955, 0.9993], ["Ga", 0.6625, 0.8301, 0.9994], ["Ga", 0.493, 0.9916, 0.9993], ["Ga", 0.6664, 0.3325, 0.0003], ["Ga", 0.832, 0.6661, 0.9992], ["Ga", 0.8241, 0.1601, 0.999], ["N", 0.166, 0.6623, 0.0155], ["N", 0.3291, 0.9965, 0.0135], ["N", 0.1664, 0.1652, 0.0142], ["N", 0.3323, 0.4946, 0.0141], ["N", 0.4984, 0.8304, 0.015], ["N", 0.4981, 0.33, 0.0148], ["N", 0.6643, 0.6644, 0.0142], ["N", 0.8341, 0.9982, 0.0125], ["N", 0.6607, 0.1603, 0.0139], ["N", 0.8328, 0.5001, 0.0154], ["N", 0.9996, 0.8316, 0.0147], ["N", 0.9944, 0.3263, 0.0139], ["Ga", 0.1669, 0.6664, 0.0589], ["Ga", 0.333, 0.9998, 0.058], ["Ga", 0.1669, 0.1664, 0.0582], ["Ga", 0.3338, 0.4995, 0.0582], ["Ga", 0.5, 0.8332, 0.0584], ["Ga", 0.4998, 0.3333, 0.0584], ["Ga", 0.6664, 0.6663, 0.058], ["Ga", 0.8335, 0.9997, 0.0576], ["Ga", 0.6657, 0.1658, 0.0581], ["Ga", 0.833, 0.5006, 0.0587], ["Ga", 0.9997, 0.8328, 0.0583], ["Ga", 0.999, 0.332, 0.0583], ["N", 0.0, 0.5, 0.0729], ["N", 0.1667, 0.8333, 0.0729], ["N", 0.0, 0.0, 0.0729], ["N", 0.1667, 0.3333, 0.0729], ["N", 0.3333, 0.6667, 0.0729], ["N", 0.3333, 0.1667, 0.0729], ["N", 0.5, 0.5, 0.0729], ["N", 0.6667, 0.8333, 0.0729], ["N", 0.5, 0.0, 0.0729], ["N", 0.6667, 0.3333, 0.0729], ["N", 0.8333, 0.6667, 0.0729], ["N", 0.8333, 0.1667, 0.0729], ["Ga", 0.0, 0.5, 0.1169], ["Ga", 0.1667, 0.8333, 0.1169], ["Ga", 0.0, 0.0, 0.1169], ["Ga", 0.1667, 0.3333, 0.1169], ["Ga", 0.3333, 0.6667, 0.1169], ["Ga", 0.3333, 0.1667, 0.1169], ["Ga", 0.5, 0.5, 0.1169], ["Ga", 0.6667, 0.8333, 0.1169], ["Ga", 0.5, 0.0, 0.1169], ["Ga", 0.6667, 0.3333, 0.1169], ["Ga", 0.8333, 0.6667, 0.1169], ["Ga", 0.8333, 0.1667, 0.1169], ["N", 0.1667, 0.6667, 0.1314], ["N", 0.3333, 1.0, 0.1314], ["N", 0.1667, 0.1667, 0.1314], ["N", 0.3333, 0.5, 0.1314], ["N", 0.5, 0.8333, 0.1314], ["N", 0.5, 0.3333, 0.1314], ["N", 0.6667, 0.6667, 0.1314], ["N", 0.8333, 1.0, 0.1314], ["N", 0.6667, 0.1667, 0.1314], ["N", 0.8333, 0.5, 0.1314], ["N", 0.0, 0.8333, 0.1314], ["N", 1.0, 0.3333, 0.1314], ["Ga", 0.1667, 0.6667, 0.1754], ["Ga", 0.3333, 1.0, 0.1754], ["Ga", 0.1667, 0.1667, 0.1754], ["Ga", 0.3333, 0.5, 0.1754], ["Ga", 0.5, 0.8333, 0.1754], ["Ga", 0.5, 0.3333, 0.1754], ["Ga", 0.6667, 0.6667, 0.1754], ["Ga", 0.8333, 1.0, 0.1754], ["Ga", 0.6667, 0.1667, 0.1754], ["Ga", 0.8333, 0.5, 0.1754], ["Ga", 0.0, 0.8333, 0.1754], ["Ga", 1.0, 0.3333, 0.1754], ["N", 0.0, 0.5, 0.1898], ["N", 0.1667, 0.8333, 0.1898], ["N", 0.0, 0.0, 0.1898], ["N", 0.1667, 0.3333, 0.1898], ["N", 0.3333, 0.6667, 0.1898], ["N", 0.3333, 0.1667, 0.1898], ["N", 0.5, 0.5, 0.1898], ["N", 0.6667, 0.8333, 0.1898], ["N", 0.5, 0.0, 0.1898], ["N", 0.6667, 0.3333, 0.1898], ["N", 0.8333, 0.6667, 0.1898], ["N", 0.8333, 0.1667, 0.1898], ["Ga", 0.0, 0.5, 0.2339], ["Ga", 0.1667, 0.8333, 0.2339], ["Ga", 0.0, 0.0, 0.2339], ["Ga", 0.1667, 0.3333, 0.2339], ["Ga", 0.3333, 0.6667, 0.2339], ["Ga", 0.3333, 0.1667, 0.2339], ["Ga", 0.5, 0.5, 0.2339], ["Ga", 0.6667, 0.8333, 0.2339], ["Ga", 0.5, 0.0, 0.2339], ["Ga", 0.6667, 0.3333, 0.2339], ["Ga", 0.8333, 0.6667, 0.2339], ["Ga", 0.8333, 0.1667, 0.2339], ["N", 0.1667, 0.6667, 0.2483], ["N", 0.3333, 1.0, 0.2483], ["N", 0.1667, 0.1667, 0.2483], ["N", 0.3333, 0.5, 0.2483], ["N", 0.5, 0.8333, 0.2483], ["N", 0.5, 0.3333, 0.2483], ["N", 0.6667, 0.6667, 0.2483], ["N", 0.8333, 1.0, 0.2483], ["N", 0.6667, 0.1667, 0.2483], ["N", 0.8333, 0.5, 0.2483], ["N", 0.0, 0.8333, 0.2483], ["N", 1.0, 0.3333, 0.2483], ["H", 0.3333, 1.0, 0.2713], ["H", 0.1667, 0.1667, 0.2713], ["H", 0.3333, 0.5, 0.2713], ["H", 0.5, 0.8333, 0.2713], ["H", 0.6667, 0.6667, 0.2713], ["H", 0.6667, 0.1667, 0.2713], ["H", 0.8333, 0.5, 0.2713], ["H", 0.0, 0.8333, 0.2713], ["H", 1.0, 0.3333, 0.2713], ["O", 0.3552, 0.0479, 0.8451], ["Hf", 0.0127, 0.6929, 0.702], ["Hf", 0.1778, 0.9127, 0.8646], ["Si", 0.2957, 0.2806, 0.8034], ["Hf", 0.5362, 0.3508, 0.7016], ["O", 0.3283, 0.924, 0.7258], ["O", 0.3115, 0.5822, 0.7768], ["O", 0.0967, 0.015, 0.8999], ["O", 0.3505, 0.9486, 0.7911], ["O", 0.8675, 0.5565, 0.8485], ["O", 0.3374, 0.1501, 0.6754], ["Hf", 0.6915, 0.8975, 0.7603], ["O", 0.3367, 0.1876, 0.9574], ["O", 0.8878, 0.3845, 0.9058], ["Hf", 0.1995, 0.9591, 0.7641], ["Hf", 0.9019, 0.9966, 0.8846], ["Hf", 0.1114, 0.5109, 0.7623], ["O", 0.1487, 0.6759, 0.7894], ["O", 0.651, 0.9691, 0.7179], ["Si", 0.457, 0.0436, 0.8194], ["O", 0.0726, 0.8816, 0.8018], ["O", 0.5147, 0.4955, 0.9574], ["O", 0.1974, 0.4026, 0.7361], ["O", 0.0029, 0.1799, 0.9096], ["N", 0.1394, 0.2817, 0.8037], ["Hf", 0.6713, 0.6662, 0.6911], ["O", 0.7794, 0.83, 0.726], ["O", 0.6536, 0.8233, 0.958], ["O", 0.3222, 0.6544, 0.9602], ["O", 0.0102, 0.0393, 0.6725], ["O", 0.971, 0.8537, 0.8556], ["Si", 0.0763, 0.2915, 0.8389], ["O", 0.353, 0.2867, 0.8373], ["Hf", 0.4206, 0.5005, 0.7469], ["O", 0.5278, 0.6492, 0.8945], ["N", 0.1854, 0.349, 0.6738], ["O", 0.3619, 0.3109, 0.725], ["O", 0.2042, 0.8667, 0.9053], ["O", 0.6808, 0.8409, 0.67], ["O", 0.6836, 0.8587, 0.8054], ["Hf", 0.6446, 0.6708, 0.935], ["O", 0.9436, 0.6522, 0.9018], ["Si", 0.297, 0.9938, 0.694], ["Hf", 0.5539, 0.8193, 0.8682], ["Hf", 0.3646, 0.762, 0.7983], ["N", 0.8034, 0.6989, 0.8023], ["O", 0.0443, 0.0011, 0.9577], ["O", 0.1493, 0.7967, 0.9591], ["Hf", 0.7464, 0.2839, 0.7748], ["O", 0.7391, 0.8199, 0.8558], ["N", 0.8394, 0.6773, 0.9566], ["O", 0.2046, 0.3762, 0.8631], ["Hf", 0.9726, 0.3133, 0.9358], ["O", 0.5891, 0.1826, 0.8054], ["O", 0.9187, 0.9985, 0.7767], ["Hf", 0.174, 0.1777, 0.9312], ["N", 0.8563, 0.692, 0.6758], ["N", 0.6219, 0.5254, 0.7276], ["O", 0.5461, 0.1661, 0.9093], ["O", 0.8415, 0.5073, 0.7798], ["Hf", 0.8901, 0.904, 0.816], ["O", 0.4313, 0.4297, 0.7898], ["Hf", 0.8321, 0.5025, 0.937], ["Hf", 0.5148, 0.3065, 0.9309], ["N", 0.6703, 0.3431, 0.9587], ["O", 0.4253, 0.6413, 0.716], ["O", 0.8282, 0.8065, 0.9083], ["O", 0.0131, 0.5069, 0.6754], ["O", 0.9968, 0.3796, 0.8463], ["O", 0.3307, 0.6987, 0.672], ["O", 0.3494, 0.3076, 0.9053], ["Hf", 0.8264, 0.3413, 0.7022], ["O", 0.8299, 0.1739, 0.6754], ["O", 0.153, 0.6301, 0.7249], ["O", 0.1966, 0.0303, 0.7189], ["O", 0.2689, 0.1498, 0.781], ["O", 0.4923, 0.9223, 0.8323], ["O", 0.5967, 0.533, 0.8484], ["Hf", 0.7957, 0.64, 0.7546], ["O", 0.6011, 0.6724, 0.766], ["O", 0.861, 0.5261, 0.7211], ["O", 0.4415, 0.6693, 0.8339], ["O", 0.1717, 0.8585, 0.6742], ["Hf", 0.021, 0.8328, 0.9311], ["O", 0.6624, 0.2717, 0.7331], ["Hf", 0.1741, 0.2006, 0.7026], ["O", 0.1724, 0.5929, 0.9042], ["Hf", 0.2126, 0.5208, 0.6955], ["O", 0.4825, 0.8407, 0.7609], ["O", 0.9922, 0.127, 0.7251], ["O", 0.4442, 0.986, 0.6772], ["Hf", 0.835, 0.0056, 0.6951], ["O", 0.9803, 0.4761, 0.9606], ["Hf", 0.5896, 0.638, 0.8109], ["Hf", 0.4494, 0.8433, 0.7113], ["O", 0.0058, 0.7781, 0.7431], ["O", 0.1345, 0.7255, 0.8481], ["Hf", 0.9749, 0.6659, 0.8116], ["O", 0.7183, 0.9959, 0.8923], ["O", 0.8021, 0.1587, 0.9548], ["O", 0.971, 0.1146, 0.8461], ["O", 0.9454, 0.3367, 0.7346], ["Hf", 0.3987, 0.4305, 0.8692], ["Hf", 0.9829, 0.2003, 0.7672], ["Hf", 0.2866, 0.7596, 0.9304], ["O", 0.6719, 0.3236, 0.6729], ["Hf", 0.78, 0.6515, 0.8723], ["O", 0.7689, 0.112, 0.7698], ["Hf", 0.0199, 0.5325, 0.8743], ["Hf", 0.6096, 0.0455, 0.9253], ["N", 0.5269, 0.4842, 0.6719], ["O", 0.4714, 0.9625, 0.958], ["O", 0.954, 0.3553, 0.7881], ["O", 0.6663, 0.498, 0.9077], ["O", 0.4595, 0.8632, 0.9027], ["O", 0.1369, 0.3083, 0.9582]]}, "definitions": "The barrier for holes is the channel's valence edge less the insulator's, and that for electrons is the insulator's conduction edge less the channel's. By our own rule, the glass's valence edge passes over one filled level for every 20 anions, which in oxides usually puts it 0.2 to 0.7 eV under the highest, and with nitrogen can put it further. Its conduction edge passes over up to as many empty levels that are spread over fewer than ten atoms.", "run_times": ["r²SCAN and HSE06 on the channel's crystal (4 atoms): 11 s on 16 vCPUs (Intel Xeon).", "melt, quench and vibrations of the glass with PET-MAD, 6 runs (102 atoms): 1,376 to 2,090 s each on 4 vCPUs (AMD EPYC).", "r²SCAN relaxation of the glass in the DFT code, 6 runs (102 atoms): 232 to 1,057 s each on 16 vCPUs (Intel Xeon).", "levels of the glass in the DFT code, once with HSE06 and twice with dielectric-dependent PBE0, 6 runs (102 atoms): 679 to 947 s each on 16 vCPUs (Intel Xeon).", "melt and quench of the insulator on the channel with PET-MAD, 10 runs (284 atoms): 782 to 2,667 s each on 16 vCPUs (AMD EPYC, Intel Xeon).", "r²SCAN relaxation of the stack in the DFT code, 10 runs (374 atoms): 452 to 1,276 s each on 16 vCPUs (Intel Xeon)."]}